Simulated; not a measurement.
{"material": "Pm-3m FeCo(110) on Fm-3m NbN(100)", "family": "joints between two conductors", "design": {"substrate": "NbN", "film": "FeCo", "fit": 1}, "method": "One abrupt interface between two stoichiometric slabs in vacuum, at 0 K, with the film strained to the substrate. Indices are on the axes of each space group's standard setting. Each crystal was relaxed beforehand in r²SCAN+rVV10 in VASP. The learned potential PET-MAD ranked its faces and endings, and with D3 chose the arrangement, and but for magnetic metals and some other magnets set the film's thinning and inner displacements and each slab's far face, which DFT holds as they are. r²SCAN+rVV10 in our DFT code (PAW, 480 eV, dipole correction) relaxed up to 6 Å on each side of the interface, and the same atoms of each slab alone, for up to three pairs of endings. The values are those of the pair with the highest work of separation less the cost of its two cuts, which is the potential's less what the bare slabs gain in DFT.", "check_against_measurements": {"summary": "The works were compared with published values for 30 pairs. The 6 pairs of solid elements, whose values rest on estimated surface energies, were 0.27 J/m² off (root mean square), but the 24 of a metal on a carbide, nitride or boride, mostly measured as liquid drops and then raised by 28% (the median by which the solid metals' calculated surface energies exceed their liquids' measured surface tensions), were 1.3 J/m² too high on average, and their differences hardly beat predicting none (1.15 against 1.26 J/m²). The work functions of 41 faces, nearly all of elements, were 0.31 eV off, and 0.11 eV too low on average. Works between other compounds, and the distance, are unchecked. About a fifth of the library was added after this comparison: most of its magnets, ordered alloys and semimetals, every crystal of over 24 atoms, and those with Pr, Nd or a noble gas.", "properties": {"work of separation": {"bar": "missed, with an error in a change of 1.18 J/m², against a bar of 0.45 and 1.44 for predicting no change", "least_change_taken_as_resolved": "1.45 J/m²"}, "contact potential": {"bar": "missed, with an error in a change of 0.41 eV, against a bar of 0.30 and 0.82 for predicting no change", "least_change_taken_as_resolved": "0.45 eV"}}}, "warnings": ["Nothing tests how far the two crystals would react in time, or whether this interface could be grown. Other faces, endings or oxygen contents can give very different values."], "substrate": {"formula": "NbN", "space_group": "Fm-3m", "lattice_lengths_A": [4.404, 4.404, 4.404], "face": "(100)", "cells_in_the_ending": 1, "outer_planes_before_relaxing": "NbN, NbN at 2.2 Å", "on_the_relaxed_bare_face": "each element's outermost atom lies at a depth of 0.0 Å for N and 0.4 Å for Nb", "bare_work_function_eV": 3.15}, "film": {"formula": "FeCo", "space_group": "Pm-3m", "lattice_lengths_A": [2.828, 2.828, 2.828], "face": "(110)", "cells_in_the_ending": 1, "outer_planes_before_relaxing": "FeCo, FeCo at 2.0 Å", "on_the_relaxed_bare_face": "each element's outermost atom lies at a depth of 0.0 Å for Fe and 0.1 Å for Co", "note": "The lattice lengths are the unstrained crystal's, and the bare levels the strained film's.", "bare_work_function_eV": 4.96}, "fit": "5 cells of FeCo(110) on 6 of NbN(100), with [1-1-2] along [01-3], in 58.2 Å² and 132 atoms; the film is strained by +4.5% and −1.5% in the plane and −1.6% along its normal", "values": {"work_of_separation_J_per_m2": 2.7, "shortest_distance_across_A": 2.22, "contact_potential_eV": 1.81}, "standard_errors": {}, "definitions": {"work_of_separation_J_per_m2": "The energy to part the interface into two relaxed slabs, with the film still strained.", "shortest_distance_across_A": "The shortest distance between an atom of the substrate and one of the film.", "contact_potential_eV": "The film's work function less the substrate's, on the bare faces that join."}, "search": ["the learned potential PET-MAD, with D3's dispersion, relaxed 32 placings, and has a work of separation of 3.05 J/m² for this one", "NbN ends, before relaxing and in one cell of its face, in NbN, NbN at 2.2 Å", "FeCo ends, before relaxing and in one cell of its face, in FeCo, FeCo at 2.0 Å", "the potential has no spin, and was given Cr in place of Fe and Ni in place of Co", "in the search, ferromagnetic FeCo kept its bulk's structure throughout"], "other_endings": [], "bonding": "shortest distance across 2.22 Å (Fe–N, the film's atom first); contacts within 1.17 times their covalent radii and 0.7 Å of both atoms' shortest: Fe–N 1.7 per nm² at 2.22 Å, Co–Nb 13.7 per nm² at 2.43–2.99 Å, Fe–Nb 13.7 per nm² at 2.52–3.15 Å", "structure": {"cell_A": [[3.114, 6.229, 0.0], [-6.229, 6.229, 0.0], [0.0, 0.0, 38.4]], "symbols": "Nb N Nb N Nb N Nb N Nb N Nb N Nb N Nb N Nb N Nb N Nb N Nb N Nb N Nb N Nb N Nb N Nb N Nb N Nb N Nb N Nb N Nb N Nb N Nb N Nb N Nb N Nb N Nb N Nb N Nb N Nb N Nb N Nb N Nb N Nb N Nb N Fe Co Fe Co Fe Co Fe Co Fe Co Fe Co Fe Co Fe Co Fe Co Fe Co Fe Co Fe Co Fe Co Fe Co Fe Co Fe Co Fe Co Fe Co Fe Co Fe Co Fe Co Fe Co Fe Co Fe Co Fe Co Fe Co Fe Co Fe Co Fe Co Fe Co", "substrate_atoms": 72, "positions_from_the_learned_potential_A": [[-1.55, 4.67, 7.74], [-3.11, 3.12, 7.46], [-3.11, 3.12, 9.66], [-1.56, 4.67, 9.85], [-1.56, 4.67, 12.02], [-3.11, 3.11, 12.02], [-3.03, 3.09, 14.34], [-1.72, 4.82, 14.13], [-1.51, 4.64, 16.35], [-3.14, 3.17, 16.59], [-3.1, 3.22, 18.89], [-1.54, 4.66, 18.51], [-1.55, 7.79, 7.74], [-3.11, 6.23, 7.46], [-3.11, 6.23, 9.66], [-1.56, 7.79, 9.85], [-1.56, 7.79, 12.02], [-3.11, 6.23, 12.02], [-3.26, 6.35, 14.26], [-1.5, 7.75, 14.13], [-1.55, 7.83, 16.36], [-3.05, 6.22, 16.49], [-3.1, 6.33, 18.92], [-1.55, 7.84, 18.54], [-4.67, 4.67, 7.74], [-3.11, 9.34, 7.46], [-3.11, 9.34, 9.66], [-4.67, 4.67, 9.85], [-4.67, 4.67, 12.02], [-3.11, 9.34, 12.02], [-3.11, 9.24, 14.3], [-1.52, 10.81, 14.12], [-4.69, 4.75, 16.35], [-3.12, 9.38, 16.51], [-3.17, 9.39, 18.91], [-4.68, 4.72, 18.49], [-4.67, 7.79, 7.74], [-6.22, 6.23, 7.46], [-6.23, 6.23, 9.66], [-4.67, 7.79, 9.85], [-4.67, 7.79, 12.02], [-6.23, 6.23, 12.02], [-6.13, 6.2, 14.31], [-4.84, 7.94, 14.12], [-4.65, 7.74, 16.34], [3.04, 6.26, 16.55], [-3.17, 12.33, 18.9], [-4.68, 7.77, 18.43], [1.56, 4.67, 7.74], [0.01, 3.12, 7.46], [0.0, 3.12, 9.66], [1.56, 4.67, 9.85], [1.56, 4.67, 12.02], [0.0, 3.11, 12.02], [-0.12, 3.27, 14.26], [1.63, 4.64, 14.1], [1.5, 4.68, 16.31], [0.01, 3.06, 16.49], [-0.0, 3.07, 18.92], [1.52, 4.66, 18.41], [-1.55, 1.56, 7.74], [0.01, 6.23, 7.46], [0.0, 6.23, 9.66], [-1.56, 1.56, 9.85], [-1.56, 1.56, 12.02], [0.0, 6.23, 12.02], [0.02, 6.16, 14.33], [1.61, 7.72, 14.16], [1.49, 7.83, 16.35], [-0.02, 6.26, 16.58], [-0.01, 6.24, 18.92], [1.52, 7.82, 18.76], [2.32, 6.25, 30.94], [-4.22, 9.99, 30.94], [-2.97, 10.61, 28.97], [1.08, 5.63, 28.97], [2.32, 6.25, 27.0], [-4.22, 9.99, 27.0], [-2.97, 10.61, 25.03], [1.08, 5.63, 25.03], [2.32, 6.25, 23.07], [-4.22, 9.99, 23.07], [-2.97, 10.61, 21.1], [1.08, 5.63, 21.1], [-2.66, 3.76, 30.94], [0.14, 7.5, 30.94], [-1.73, 1.89, 28.97], [-0.79, 9.36, 28.97], [-2.66, 3.76, 27.0], [0.14, 7.5, 27.0], [-1.73, 1.89, 25.03], [-0.79, 9.36, 25.03], [-2.66, 3.76, 23.07], [0.14, 7.5, 23.07], [-1.73, 1.89, 21.1], [-0.79, 9.36, 21.1], [-4.53, 7.5, 30.94], [-4.84, 5.0, 30.94], [-3.59, 5.63, 28.97], [-5.77, 6.87, 28.97], [-4.53, 7.5, 27.0], [-4.84, 5.0, 27.0], [-3.59, 5.63, 25.03], [-5.77, 6.87, 25.03], [-4.53, 7.5, 23.07], [-4.84, 5.0, 23.07], [-3.59, 5.63, 21.1], [-5.77, 6.87, 21.1], [-0.17, 5.0, 30.94], [-0.48, 2.51, 30.94], [0.77, 3.14, 28.97], [-1.41, 4.38, 28.97], [-0.17, 5.0, 27.0], [-0.48, 2.51, 27.0], [0.77, 3.14, 25.03], [-1.41, 4.38, 25.03], [-0.17, 5.0, 23.07], [-0.48, 2.51, 23.07], [0.77, 3.14, 21.1], [-1.41, 4.38, 21.1], [-2.04, 8.74, 30.94], [-2.35, 6.25, 30.94], [-1.1, 6.87, 28.97], [-3.28, 8.12, 28.97], [-2.04, 8.74, 27.0], [-2.35, 6.25, 27.0], [-1.1, 6.87, 25.03], [-3.28, 8.12, 25.03], [-2.04, 8.74, 23.07], [-2.35, 6.25, 23.07], [-1.1, 6.87, 21.1], [-3.28, 8.12, 21.1]], "relaxed_positions_A": [[-1.55, 4.67, 7.74], [-3.11, 3.12, 7.46], [-3.11, 3.12, 9.66], [-1.56, 4.67, 9.85], [-1.56, 4.67, 12.02], [-3.11, 3.11, 12.02], [-3.11, 2.97, 14.34], [-1.73, 4.71, 14.16], [-1.51, 4.66, 16.33], [-3.13, 3.2, 16.57], [-3.19, 3.21, 18.86], [-1.55, 4.66, 18.58], [-1.55, 7.79, 7.74], [-3.11, 6.23, 7.46], [-3.11, 6.23, 9.66], [-1.56, 7.79, 9.85], [-1.56, 7.79, 12.02], [-3.11, 6.23, 12.02], [-3.29, 6.26, 14.22], [-1.54, 7.62, 14.1], [-1.56, 7.89, 16.3], [-3.07, 6.22, 16.46], [-3.1, 6.32, 18.82], [-1.58, 7.86, 18.43], [-4.67, 4.67, 7.74], [-3.11, 9.34, 7.46], [-3.11, 9.34, 9.66], [-4.67, 4.67, 9.85], [-4.67, 4.67, 12.02], [-3.11, 9.34, 12.02], [-3.01, 9.25, 14.24], [-1.49, 10.77, 14.12], [-4.71, 4.71, 16.31], [-3.16, 9.38, 16.47], [-3.14, 9.33, 18.92], [-4.71, 4.71, 18.42], [-4.67, 7.79, 7.74], [-6.22, 6.23, 7.46], [-6.23, 6.23, 9.66], [-4.67, 7.79, 9.85], [-4.67, 7.79, 12.02], [-6.23, 6.23, 12.02], [-6.05, 6.22, 14.22], [-4.74, 7.96, 14.12], [-4.64, 7.74, 16.3], [3.06, 6.25, 16.46], [-3.11, 12.39, 18.87], [-4.67, 7.76, 18.41], [1.56, 4.67, 7.74], [0.01, 3.12, 7.46], [0.0, 3.12, 9.66], [1.56, 4.67, 9.85], [1.56, 4.67, 12.02], [0.0, 3.11, 12.02], [-0.03, 3.3, 14.22], [1.72, 4.66, 14.14], [1.47, 4.68, 16.31], [-0.0, 3.07, 16.47], [-0.0, 3.06, 18.77], [1.55, 4.67, 18.45], [-1.55, 1.56, 7.74], [0.01, 6.23, 7.46], [0.0, 6.23, 9.66], [-1.56, 1.56, 9.85], [-1.56, 1.56, 12.02], [0.0, 6.23, 12.02], [0.04, 6.11, 14.27], [1.66, 7.74, 14.14], [1.47, 7.84, 16.32], [-0.04, 6.27, 16.54], [-0.01, 6.24, 18.81], [1.52, 7.81, 18.62], [2.37, 6.16, 31.01], [-4.17, 9.9, 31.01], [-2.93, 10.52, 29.04], [1.12, 5.54, 29.04], [2.37, 6.16, 27.07], [-4.17, 9.9, 27.07], [-2.93, 10.52, 25.1], [1.1, 5.53, 25.07], [2.35, 6.16, 23.08], [-4.17, 9.9, 23.14], [-2.88, 10.51, 21.21], [1.17, 5.49, 21.04], [-2.62, 3.67, 31.01], [0.19, 7.4, 31.01], [-1.68, 1.8, 29.04], [-0.75, 9.27, 29.04], [-2.62, 3.67, 27.07], [0.19, 7.4, 27.07], [-1.69, 1.8, 25.06], [-0.73, 9.27, 25.08], [-2.58, 3.68, 23.04], [0.2, 7.41, 23.02], [-1.66, 1.74, 20.83], [-0.77, 9.27, 21.19], [-4.49, 7.4, 31.01], [-4.8, 4.91, 31.01], [-3.55, 5.54, 29.04], [-5.73, 6.78, 29.04], [-4.49, 7.4, 27.07], [-4.8, 4.91, 27.07], [-3.54, 5.53, 25.09], [-5.75, 6.78, 25.1], [-4.48, 7.4, 23.15], [-4.79, 4.91, 23.17], [-3.63, 5.54, 21.16], [-5.71, 6.78, 21.19], [-0.13, 4.91, 31.01], [-0.44, 2.42, 31.01], [0.81, 3.04, 29.04], [-1.37, 4.29, 29.04], [-0.13, 4.91, 27.07], [-0.44, 2.42, 27.07], [0.79, 3.04, 25.07], [-1.36, 4.29, 25.06], [-0.14, 4.91, 22.99], [-0.46, 2.41, 23.04], [0.86, 3.02, 21.15], [-1.4, 4.34, 20.87], [-1.99, 8.65, 31.01], [-2.31, 6.16, 31.01], [-1.06, 6.78, 29.04], [-3.24, 8.03, 29.04], [-1.99, 8.65, 27.07], [-2.31, 6.16, 27.07], [-1.04, 6.78, 25.06], [-3.24, 8.02, 25.11], [-2.0, 8.64, 23.13], [-2.3, 6.15, 23.09], [-1.12, 6.86, 21.07], [-3.27, 8.03, 21.22]], "largest_force_eV_per_A": 0.055}, "run_times": ["structure search with the learned potential PET-MAD and D3 (132 atoms): 251 s on 16 vCPUs (AMD EPYC).", "r²SCAN+rVV10 relaxation of a slab in our DFT code, 5 runs (60 to 132 atoms): 231 to 3,657 s each on 16 vCPUs (Intel Xeon).", "r²SCAN+rVV10 single point of a slab in our DFT code (132 atoms): 599 s on 60 vCPUs (Intel Xeon).", "r²SCAN+rVV10 single point of a slab in our DFT code, 2 runs (60 to 72 atoms): 73 to 141 s each on 16 vCPUs (AMD EPYC, Intel Xeon)."]}